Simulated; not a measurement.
{"formula": "Al2O3", "crystal": "Al2O3", "space_group": "R-3c", "property": "how much a point defect lowers the lattice thermal conductivity", "of": {"defect": "Ca on Al's site", "site": "12c (0, 0, 0.1482)", "charge": -1, "unpaired_electrons": 0, "guest's_distance_from_that_site_in_r²SCAN_Å": 0.27, "masses_amu": {"Ca": 40.1, "Al": 27.0}, "1e20_per_cm3_as_percent_of_the_atoms": 0.085}, "series": ["Defects on Al's site in Al2O3, at a charge of −1, as scatterers of heat", "Ca on Al's site in Al2O3, at each charge, as a scatterer of heat", "Ca on Al's site in different crystals, at a charge of −1, as a scatterer of heat"], "method": {"programs": "VASP 6.6.1 for the forces, phono3py 4.13 for three-phonon scattering and the Boltzmann equation, FourPhonon 1.3 for four-phonon scattering, and our own scripts for the sum over the three lowest branches, isotope scattering (by Tamura's formula), relaxations, force constants and T-matrix", "steps": ["The defect's spin and starting structure were taken from a separate search of ours in VASP, among several structures. By that search's energies in r²SCAN, set against HSE06's band edges, this is its stable charge for Fermi levels from 1.85 to 8.11 eV above the valence-band top, in a gap of 8.11 eV.", "It was relaxed in r²SCAN in supercells of 80 and 160 sites, and from r²SCAN's structure in HSE06 and in PBEsol in 80, each at that method's own lattice constants, in a uniform background charge. Its distances and stretching constants are given for the large supercell in r²SCAN, and for the small one in the other two.", "In each of those, force constants were calculated for the guest and its first neighbours, and for any far-moved or spin-bearing atoms and their neighbours, by moves of ±0.02 Å, with symmetry used for equivalent atoms. In r²SCAN's small supercell that was done for the nearest 11 atoms, out to about the second neighbours, and every method takes the outer ones' part from there. HSE06 and PBEsol take the change from the small supercell to the large one from r²SCAN. Further out, to about 8 Å, the change in the force constants comes from the defect's strain and the pure crystal's third-order constants.", "Each phonon's rate of scattering is the T-matrix's, which holds to all orders for one defect in an endless crystal (after Mingo and others, 2010). It's averaged over the defect's orientations, multiplied by the concentration, and added to the phonon's other rates. A rate that is given for a frequency is a weighted mean over the phonons within about 12% of it, each scaled to it as the fourth power (or within about 20% and as the square, for the pure crystal's). So near a sharp resonance it can be far from the rate at that very frequency. Mass and bonds interfere, so their separate parts don't add up to the whole. A resonance here is a frequency at which one scattering channel's phase shift rises through an odd multiple of π/2, where that channel scatters as strongly as it can. It may be sharp or very broad, and is counted only if the shift goes on by at least 0.1π before it falls back. The shifts are found with the crystal's spectrum smoothed over about 0.2% of its highest frequency, so a resonance that needs a sharper feature of that spectrum, such as a flat band's edge, isn't counted. In 200 tests on coarser grids of frequencies and wavevectors, 96% gave the same result within 3%. In the others the lowest resonance moved by up to 60%, or was found on only one grid.", "The pure crystal was relaxed in each method, at 0 K and with no thermal expansion. HSE06's was relaxed in r²SCAN with the hybrid's change in the forces and stress added, as found in a supercell of 80 atoms.", "Its harmonic force constants come from moving each atom by ±0.02 Å, in r²SCAN in a supercell of 160 atoms. HSE06's and PBEsol's are those, plus the method's own difference from r²SCAN in 80 atoms. Each supercell has one k-point, away from Γ, and a cutoff of 420 eV. The dipoles' long-range part has VASP's Born charges in PBEsol, and the electronic permittivity in r²SCAN from our DFT code. It's multiplied by 1.01 in HSE06 and 0.92 in PBEsol, as fitted to their distant force constants.", "Its third- and fourth-order constants were fitted to the forces in small, randomly shaken supercells, in r²SCAN and in PBEsol. HSE06 has no fit of its own. It takes r²SCAN's, with the third order multiplied by 0.99, the ratio of the two methods' cubic forces in one shaken supercell.", "The conductivity is the lattice's alone, with three-phonon, four-phonon and natural isotope scattering, and is a mean over directions unless one is named. Relaxation times were summed over a mesh of 2,535 wavevectors, except in the three lowest branches, which our own script summed over 6,000 distinct ones that crowd towards Γ. There the three- and four-phonon rates are interpolated, with the three-phonon ones near Γ calculated on meshes two and four times as fine. For longer waves than were calculated, both are taken to fall as the square of the frequency. What the full solution of the Boltzmann equation adds to the relaxation times' result was taken from a mesh of 441 wavevectors, and the tunnelling between branches was added."], "known_error": "This method missed our pass mark against measurements at 300 K. For 11 impurities that give few free carriers, r²SCAN's added thermal resistivity is typically off by a factor of 1.6, either way, where the mark was 1.5. The worst three are off by 2.5 to 3, and the conductivity itself typically by 22%. Of 21 pairs of their samples that differ clearly, 15 are in the right order. A twelfth impurity gave no result. No oxide is in that check. It's much worse for dopants that give free carriers. For five in Si, 3C-SiC and GaN, the measured added resistivity is typically four times r²SCAN's, and can be far more, probably because the carriers' own scattering is left out. So these values aren't those of a crystal with that many free carriers. The change in the force constants is cut off beyond the nearest atoms, in every method alike. Against r²SCAN's own forces for a frozen sound wave, on ten dopants, that put the bonds' part of the scattering off by about 10% in the middle of the acoustic band, and by a typical factor of 1.5 (2.7 at worst) at the lowest frequencies tested, either way. Against published calculations of 12 defects, r²SCAN's added resistivity is within 40% for nine. For three shallow dopants it's about two to four times smaller than theirs, which we haven't explained."}, "results": {"r²SCAN": {"mean_conductivity_at_300_K_without_free_carriers_W_per_m_K": {"pure": 38.8, "1e17 per cm³": 38.8, "1e18 per cm³": 38.7, "1e19 per cm³": 37.6, "1e20 per cm³": 31.1, "1e21 per cm³": 17.8}, "defects_per_cm3_that_lower_it_by": {"a tenth": 3.8e+19, "half": 7.4e+20}, "with_1e20_defects_per_cm3": {"fall_at_300_K_percent": 20, "added_thermal_resistivity_at_300_K_m_K_per_kW": 6.4, "conductivity_at_300_K_with_part_of_the_scattering_W_per_m_K": {"the change of mass alone": 38.0, "the change of the bonds alone": 32.0}, "other_conductivities_W_per_m_K": {"across c, at 300 K": {"pure": 38.9, "with_defects": 31.6}, "along c, at 300 K": {"pure": 38.7, "with_defects": 30.1}, "at 200 K": {"pure": 76.0, "with_defects": 53.5}, "at 400 K": {"pure": 26.5, "with_defects": 22.6}, "at 600 K": {"pure": 16.7, "with_defects": 15.2}, "with boundaries that limit free paths to 20 nm, at 300 K": {"pure": 13.3, "with_defects": 11.2}, "with boundaries that limit free paths to 100 nm, at 300 K": {"pure": 22.5, "with_defects": 17.7}, "with boundaries that limit free paths to 1000 nm, at 300 K": {"pure": 32.2, "with_defects": 25.0}}, "below_which_half_of_the_heat_is_carried_by_relaxation_times_at_300_K": {"frequency_THz": {"pure": 5.1}, "free_path_nm": {"pure": 53}}, "mean_scattering_rates_of_phonons_at_300_K_per_ns": {"2 THz": {"by_the_defects": 0.53, "by_their_mass_alone": 0.018, "by_their_bonds_alone": 0.49, "in_the_pure_crystal": 33}, "3 THz": {"by_the_defects": 3.4, "by_their_mass_alone": 0.1, "by_their_bonds_alone": 2.8, "in_the_pure_crystal": 75}, "4 THz": {"by_the_defects": 18, "by_their_mass_alone": 0.39, "by_their_bonds_alone": 12, "in_the_pure_crystal": 130}, "6 THz": {"by_the_defects": 150, "by_their_mass_alone": 4.2, "by_their_bonds_alone": 130, "in_the_pure_crystal": 260}, "8 THz": {"by_the_defects": 120, "by_their_mass_alone": 22, "by_their_bonds_alone": 120, "in_the_pure_crystal": 360}, "12 THz": {"by_the_defects": 160, "by_their_mass_alone": 17, "by_their_bonds_alone": 150, "in_the_pure_crystal": 350}}}, "lowest_resonance": {"frequency_THz": 5.3}, "the_guest's_neighbours": [{"to": "3 O", "distance_Å": 2.07, "stretching_constant_eV_per_Å2": 12.0}, {"to": "3 O", "distance_Å": 2.29, "stretching_constant_eV_per_Å2": 3.5}], "Al's_neighbours_in_the_pure_crystal": [{"to": "3 O", "distance_Å": 1.85, "stretching_constant_eV_per_Å2": 6.7}, {"to": "3 O", "distance_Å": 1.97, "stretching_constant_eV_per_Å2": 1.5}], "principal_stiffnesses_against_moving_that_atom_alone_eV_per_Å2": {"Ca": [13.8, 25.4, 25.4], "Al in the pure crystal": [20.3, 23.0, 23.0]}}, "HSE06": {"mean_conductivity_at_300_K_without_free_carriers_W_per_m_K": {"pure": 36.7, "1e17 per cm³": 36.7, "1e18 per cm³": 36.6, "1e19 per cm³": 35.6, "1e20 per cm³": 29.9, "1e21 per cm³": 17.4}, "defects_per_cm3_that_lower_it_by": {"a tenth": 4.2e+19, "half": 8.4e+20}, "with_1e20_defects_per_cm3": {"fall_at_300_K_percent": 19, "added_thermal_resistivity_at_300_K_m_K_per_kW": 6.2, "conductivity_at_300_K_with_part_of_the_scattering_W_per_m_K": {"the change of mass alone": 35.9, "the change of the bonds alone": 30.7}, "other_conductivities_W_per_m_K": {"across c, at 300 K": {"pure": 36.7, "with_defects": 30.3}, "along c, at 300 K": {"pure": 36.6, "with_defects": 28.9}, "at 200 K": {"pure": 71.3, "with_defects": 51.3}, "at 400 K": {"pure": 25.2, "with_defects": 21.7}, "at 600 K": {"pure": 15.9, "with_defects": 14.5}, "with boundaries that limit free paths to 20 nm, at 300 K": {"pure": 12.9, "with_defects": 10.9}, "with boundaries that limit free paths to 100 nm, at 300 K": {"pure": 21.5, "with_defects": 17.2}, "with boundaries that limit free paths to 1000 nm, at 300 K": {"pure": 30.5, "with_defects": 24.1}}, "below_which_half_of_the_heat_is_carried_by_relaxation_times_at_300_K": {"frequency_THz": {"pure": 5.1}, "free_path_nm": {"pure": 51}}, "mean_scattering_rates_of_phonons_at_300_K_per_ns": {"2 THz": {"by_the_defects": 0.54, "by_their_mass_alone": 0.018, "by_their_bonds_alone": 0.49, "in_the_pure_crystal": 35}, "3 THz": {"by_the_defects": 3.4, "by_their_mass_alone": 0.1, "by_their_bonds_alone": 2.8, "in_the_pure_crystal": 80}, "4 THz": {"by_the_defects": 18, "by_their_mass_alone": 0.41, "by_their_bonds_alone": 11, "in_the_pure_crystal": 140}, "6 THz": {"by_the_defects": 150, "by_their_mass_alone": 4.6, "by_their_bonds_alone": 120, "in_the_pure_crystal": 280}, "8 THz": {"by_the_defects": 120, "by_their_mass_alone": 23, "by_their_bonds_alone": 120, "in_the_pure_crystal": 380}, "12 THz": {"by_the_defects": 160, "by_their_mass_alone": 16, "by_their_bonds_alone": 150, "in_the_pure_crystal": 380}}}, "lowest_resonance": {"frequency_THz": 5.3}, "the_guest's_neighbours": [{"to": "3 O", "distance_Å": 2.06, "stretching_constant_eV_per_Å2": 12.2}, {"to": "3 O", "distance_Å": 2.28, "stretching_constant_eV_per_Å2": 3.5}], "Al's_neighbours_in_the_pure_crystal": [{"to": "3 O", "distance_Å": 1.85, "stretching_constant_eV_per_Å2": 6.4}, {"to": "3 O", "distance_Å": 1.97, "stretching_constant_eV_per_Å2": 1.4}], "principal_stiffnesses_against_moving_that_atom_alone_eV_per_Å2": {"Ca": [13.8, 25.1, 25.1], "Al in the pure crystal": [19.9, 22.7, 22.7]}}, "PBEsol": {"mean_conductivity_at_300_K_without_free_carriers_W_per_m_K": {"pure": 35.9, "1e17 per cm³": 35.9, "1e18 per cm³": 35.8, "1e19 per cm³": 34.8, "1e20 per cm³": 29.2, "1e21 per cm³": 17.0}, "defects_per_cm3_that_lower_it_by": {"a tenth": 4.2e+19, "half": 8.3e+20}, "with_1e20_defects_per_cm3": {"fall_at_300_K_percent": 19, "added_thermal_resistivity_at_300_K_m_K_per_kW": 6.4, "conductivity_at_300_K_with_part_of_the_scattering_W_per_m_K": {"the change of mass alone": 35.2, "the change of the bonds alone": 30.0}, "other_conductivities_W_per_m_K": {"across c, at 300 K": {"pure": 36.1, "with_defects": 29.8}, "along c, at 300 K": {"pure": 35.5, "with_defects": 28.0}, "at 200 K": {"pure": 69.5, "with_defects": 49.9}, "at 400 K": {"pure": 24.7, "with_defects": 21.3}, "at 600 K": {"pure": 15.6, "with_defects": 14.2}, "with boundaries that limit free paths to 20 nm, at 300 K": {"pure": 12.7, "with_defects": 10.8}, "with boundaries that limit free paths to 100 nm, at 300 K": {"pure": 21.2, "with_defects": 16.9}, "with boundaries that limit free paths to 1000 nm, at 300 K": {"pure": 29.9, "with_defects": 23.7}}, "below_which_half_of_the_heat_is_carried_by_relaxation_times_at_300_K": {"frequency_THz": {"pure": 5.0}, "free_path_nm": {"pure": 49}}, "mean_scattering_rates_of_phonons_at_300_K_per_ns": {"2 THz": {"by_the_defects": 0.55, "by_their_mass_alone": 0.02, "by_their_bonds_alone": 0.5, "in_the_pure_crystal": 36}, "3 THz": {"by_the_defects": 3.7, "by_their_mass_alone": 0.12, "by_their_bonds_alone": 2.9, "in_the_pure_crystal": 81}, "4 THz": {"by_the_defects": 22, "by_their_mass_alone": 0.46, "by_their_bonds_alone": 13, "in_the_pure_crystal": 140}, "6 THz": {"by_the_defects": 140, "by_their_mass_alone": 5.6, "by_their_bonds_alone": 120, "in_the_pure_crystal": 280}, "8 THz": {"by_the_defects": 110, "by_their_mass_alone": 23, "by_their_bonds_alone": 110, "in_the_pure_crystal": 360}, "12 THz": {"by_the_defects": 150, "by_their_mass_alone": 16, "by_their_bonds_alone": 140, "in_the_pure_crystal": 380}}}, "lowest_resonance": {"frequency_THz": 5.1}, "the_guest's_neighbours": [{"to": "3 O", "distance_Å": 2.06, "stretching_constant_eV_per_Å2": 11.6}, {"to": "3 O", "distance_Å": 2.28, "stretching_constant_eV_per_Å2": 3.2}], "Al's_neighbours_in_the_pure_crystal": [{"to": "3 O", "distance_Å": 1.86, "stretching_constant_eV_per_Å2": 6.4}, {"to": "3 O", "distance_Å": 1.97, "stretching_constant_eV_per_Å2": 1.6}], "principal_stiffnesses_against_moving_that_atom_alone_eV_per_Å2": {"Ca": [12.9, 23.6, 23.6], "Al in the pure crystal": [19.0, 21.7, 21.7]}}}, "agreement": "At 300 K, 1e20 of these defects per cm³ lower the mean conductivity by 20% in r²SCAN, 19% in HSE06 and 19% in PBEsol. So the methods agree closely on the added resistivity, whose largest value is 1.03 times the smallest. Beside that of the Al that it replaces, the guest's mean stiffness is 2% lower in r²SCAN, 2% lower in HSE06 and 4% lower in PBEsol. In every method the change of the bonds alone scatters more than that of mass. The lowest resonance is at 5.3 THz in r²SCAN, 5.3 THz in HSE06 and 5.1 THz in PBEsol.", "structure": {"host": {"cell_in_Å": {"r²SCAN": {"a": 4.754, "c": 12.98}, "HSE06": {"a": 4.751, "c": 12.973}, "PBEsol": {"a": 4.773, "c": 13.008}}, "sites_in_r²SCAN": [["Al", "12c", 0.0, 0.0, 0.1482], ["O", "18e", 0.3063, 0.0, 0.25]], "starting_structure": "a measured one from the Crystallography Open Database"}, "the_guest's_place_in_r²SCAN_as_fractions_of_the_cell": [0.0, 0.0, 0.127], "nearby_atoms_in_r²SCAN_in_Å_from_the_guest_with_x_along_a_and_y_in_the_plane_of_a_and_b": [["Ca", 0.0, 0.0, 0.0], ["O", 1.1, 1.65, -0.61], ["O", -1.98, 0.13, -0.61], ["O", 0.88, -1.78, -0.61], ["O", 1.54, 0.05, 1.69], ["O", -0.81, 1.31, 1.69], ["O", -0.73, -1.36, 1.69], ["Al", 0.0, 0.0, 2.85], ["Al", -2.4, 1.37, 0.77], ["Al", 0.01, -2.76, 0.77], ["Al", 2.39, 1.39, 0.77], ["Al", -2.43, -1.4, -1.42], ["Al", 0.0, 2.8, -1.42], ["Al", 2.43, -1.41, -1.42], ["O", -1.65, 2.63, -0.56], ["O", 3.1, 0.11, -0.56], ["O", -0.91, -1.36, -2.69], ["O", -0.72, 1.47, -2.69], ["O", -1.46, -2.74, -0.56], ["O", 1.64, -0.11, -2.69]]}, "notes": {"on all the methods": ["These values are for this defect alone, spread at random, with no clusters or precipitates. The higher concentrations may be far more than the crystal can dissolve.", "A charged defect comes with free carriers or with other defects that balance its charge, and their own scattering is left out, as is any heat that carriers conduct. For a shallow dopant, the free carriers can scatter more than the dopant does.", "The charge's pull on the ions is included only within the supercell. In 16 tests in r²SCAN, carrying it on to 11 Å by Coulomb's law typically raised the added resistivity by about 10% (from −4 to +21%), so it's probably a little low here, unless other charges screen that pull. The rates at the lowest frequencies typically rose by half, and at most nearly threefold, while some others fell. In 56 more tests it moved the lowest resonance by over 10% in about a tenth, and at most by a factor of two.", "Spin–orbit coupling is left out.", "In r²SCAN, the added resistivity at 1e20 per cm³ changes by 0.32% without the finest mesh of wavevectors, by relaxation times, and by 0.25% if the second neighbours' own force constants come from the strain alone.", "One of the pure crystal's shear moduli can be found from its long waves in two ways, which elasticity requires to agree. As speeds of sound, they differ by 7% in r²SCAN, probably from errors in the supercell's most distant force constants. ", "The pure crystal's own force constants and scattering rates were calculated once beforehand, in 304 core-hours, which the runs below leave out.", "VASP prints its BRMIX warning once in a charged cell's first, rough run, since that starts from neutral atoms' density. That one is harmless."]}, "run_times": ["r²SCAN relaxation in VASP, 2 runs (80 to 160 atoms): 316 to 876 s each on 16 vCPUs (AMD EPYC, Intel Xeon).", "r²SCAN force constants in VASP, 3 runs (80 to 160 atoms): 1,176 to 3,330 s each on 16 vCPUs (AMD EPYC, Intel Xeon).", "the change in the force constants, and the supercell's stability, 4 runs: 1 to 2 s each on 4 vCPUs (AMD EPYC).", "the T-matrix, and the Boltzmann equation in phono3py, 3 runs: 181 to 204 s each on 16 vCPUs (Intel Xeon).", "the scattering's phase shifts, for any resonances, 3 runs: 79 to 89 s each on 16 vCPUs (AMD EPYC).", "HSE06 relaxation in VASP (80 atoms): 641 s on 16 vCPUs (AMD EPYC).", "HSE06 force constants in VASP (80 atoms): 3,052 s on 16 vCPUs (Intel Xeon).", "PBEsol relaxation in VASP (80 atoms): 118 s on 16 vCPUs (AMD EPYC).", "PBEsol force constants in VASP (80 atoms): 484 s on 16 vCPUs (AMD EPYC)."]}